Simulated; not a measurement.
{"formula": "CoPdCl4", "space_group": "C2/c", "property": "relaxed structure and formation energy", "method": {"name": "r²SCAN+U+rVV10 (U = 2.3 eV on Co)", "program": "dft", "known_error": "On oxides and halides with a U in our tests, it missed measured formation enthalpies by 0.03 eV per atom and volumes by 2% on average. Its competing phases and elements may have used any of our builds. Put on one zero, their energies agreed within 0.13 meV per atom in nine of ten, but about one magnetic run in fifty ended in another state."}, "notes": ["A learned potential took the relaxation's first steps, and DFT finished it. No distortion of lower symmetry was looked for, except any that an order of spins or orbitals brings, so the crystal may be unstable against one.", "The hull is built from a list of measured and predicted phases of these elements, in the same method. Most of those were relaxed by a learned potential and then loosely by DFT, which in a few left the potential's cell as it was.", "The energies of the metals with a U, and of O₂, F₂ and Cl₂, each have a shift that is fitted to measured formation enthalpies.", "A label such as Cl1 counts that element's sites, in the structure's order.", "The formation energy is relative to Co's fitted energy, fcc Pd (ferromagnetic in r²SCAN+rVV10, unlike the real metal; the moments lower that metal by about 10 meV per Pd atom) and Cl₂'s fitted energy.", "Our list of phases has no other structure of this formula, so none was compared.", "Its gap is called direct or indirect in the zone of the magnetic cell, which is twice as large as the crystal's primitive cell and folds its bands.", "In our tests on five chlorides and bromides, the gap in r²SCAN with a U was up to 1.5 eV too narrow.", "r²SCAN+U+rVV10 can choose the wrong magnetic order, or give one to a crystal that really has none."], "caution": "Some of these results are doubtful; see the notes after them.", "structure": {"cell": {"a": 6.758, "b": 13.591, "c": 6.617, "beta": 118.3}, "sites": [["Co", "4e", 0, 0.0641, 0.25], ["Pd", "4e", 0, 0.5592, 0.25], ["Cl", "8f", 0.229, 0.0609, 0.6871], ["Cl", "8f", 0.2456, 0.1787, 0.2182]], "relaxed_in": "r²SCAN+U+rVV10 (U = 2.3 eV on Co)", "before_relaxation": {"source": "a calculated one from the Alexandria database", "space_group": "C2/c", "cell": {"a": 6.861, "b": 15.185, "c": 6.546, "beta": 115.77}, "sites": [["Co", "4e", 0, 0.0656, 0.25], ["Pd", "4e", 0, 0.5583, 0.25], ["Cl", "8f", 0.2275, 0.0484, 0.6672], ["Cl", "8f", 0.2379, 0.1632, 0.2014]]}}, "values": {"formation_energy_eV_per_atom": -0.8, "energy_above_hull_meV_per_atom": 49, "band_gap_eV": 1.44, "gap_is_direct": false, "least_direct_gap_eV": 1.48, "density_g_per_cm3": 3.81, "volume_Å3_per_atom": 22.3, "magnetic_order": "antiferromagnetic", "kind_of_order_is_decided_in_this_method": true, "net_moment_μB_per_formula_unit": 0.0, "dimensions_of_bonding": 2, "is_polar": false, "nearest_neighbours_Å": {"Pd–Cl": 2.3, "Co–Cl": 2.36}, "neighbours": {"Co": "6 Cl (2 at 2.36, 2 at 2.46 and 2 at 2.55 Å) [CoCl₆ octahedron, angles 84 to 97°]", "Pd": "6 Cl (2 at 2.30, 2 at 2.34 and 2 at 3.28 Å) [PdCl₄ square]", "Cl1": "2 Pd at 2.34 and 3.28 Å and 2 Co at 2.46 and 2.55 Å", "Cl2": "1 Pd at 2.30 Å and 1 Co at 2.36 Å (Pd–Cl–Co 93°)"}, "shortest_distances_of_other_pairs_Å": {"Co–Pd": 3.38, "Pd–Pd": 3.68, "Co–Co": 3.74}, "lowest_mixture_of_other_formulas": [{"formula": "CoCl2", "space_group": "R-3m", "share_of_atoms": 0.5, "formation_energy_eV_per_atom": -1.06, "structure_is_from": "the Materials Project"}, {"formula": "PdCl2", "space_group": "P2_1/c", "share_of_atoms": 0.5, "formation_energy_eV_per_atom": -0.637, "structure_is_from": "the Materials Project"}], "energy_above_that_mixture_meV_per_atom": 49}, "notes_on_the_results": {"notes": ["Through its 6 Cl, Co shares edges with 2 Co and 4 Pd, and corners with 2 Pd. Through its 6 Cl, Pd shares edges with 4 Co and 2 Pd, and corners with 2 Co.", "The strongest bonds, judged by their lengths, form layers, and the shortest contact between those is Cl–Cl at 3.50 Å.", "Occupations of the d shells' natural orbitals, out of 1 for each spin, with U = 2.3 eV on Co: Co, majority 1.00 × 5 and minority 0.99 × 2, 0.16, 0.12, 0.04.", "The electrons with a U may settle in several states, and this is the lowest that a search found in this cell."]}, "run_times": {"relaxation_and_ground_state": ["The learned potential PET-OMat, first guess at the structure, which DFT may not use (12 atoms): 15 s on 4 vCPUs (Intel Xeon).", "r²SCAN+U+rVV10 single point, 12 runs: from 8 s (12 atoms, 3×3×3 k-mesh, light settings) to 49 s (24 atoms, 12 k-points, spin-polarised, light settings) on 4 vCPUs (Intel Xeon), summing to 5.5 min.", "r²SCAN+U+rVV10 single point, 14 runs (spin-polarised, light settings): from 6 s (24 atoms, 18 k-points) to 38 s (24 atoms, 40 k-points) on 16 vCPUs, summing to 3.7 min.", "r²SCAN+U+rVV10 search for the lowest filling of the orbitals, 2 runs (spin-polarised, light settings): 50 s (24 atoms, 6 k-points) and 7.2 min (12 atoms, 12 k-points) on 4 vCPUs (Intel Xeon).", "r²SCAN+U+rVV10 relaxation, 5 runs (spin-polarised): from 12 s (12 atoms, 40 k-points, 2 steps) to 1.9 min (24 atoms, 96 k-points, 2 steps) on 16 vCPUs (Intel Xeon), summing to 3.8 min.", "r²SCAN+U+rVV10 single point with band energies, 3 runs (24 atoms, 96 k-points, spin-polarised): from 84 s (bands at 53 k-points) to 3.0 min (bands at 104 k-points) on 16 vCPUs (Intel Xeon), summing to 5.8 min.", "Together these used 4.5 vCPU-hours."]}}